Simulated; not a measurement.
{"material": "amorphous Si₅₄N₄₆ at 2.385 g/cm³", "family": "covalent amorphous films", "design": {"base": "Si", "second": "N", "second_percent": 46, "third": null, "third_percent": 0, "fourth": null, "fourth_percent": 0, "packing": 84}, "nominal_atomic_percent": {"N": 46.0, "Si": 54.0}, "method": "One cell of this glass, which learned potentials quenched from the melt and DFT then relaxed. One cell's values scatter about the glass's. Springs hindered gas molecules from forming while it was hot, and where there is Si they also hinder any O from bonding to C or H. The density is an input. So fast a quench leaves far more dangling bonds than a real film has, and the composition may really crystallise or unmix. VASP then calculated the cells in r²SCAN+rVV10 at one k-point, without spin. A cell counts as relaxed if no force is over 0.15 eV/Å. A learned potential proposes how the ions follow a strain or a field, and directions in which it slides are pinned. That can leave one cell's modulus a fifth too high. The moduli are Voigt's averages, an upper bound. Neighbours are counted within 0.4 Å of the sum of their covalent radii but not across four-membered rings, and their means are over the atoms other than hydrogen. The mean bond length averages each kind of bond's median, and leaves out bonds to hydrogen. The formation energy is from the elements' crystals and molecules, whose runs had their own cutoff and k-meshes, with no correction. The electrons' responses are plain r²SCAN's. The spectrum is of independent electrons on a finer mesh, with the empty bands raised by HSE06's shift. The index is at 633 nm, from ε∞ in a finite field, with that spectrum's dispersion. A defect's absorption can pull a cell's index below √ε∞.", "check_against_measurements": {"summary": "Against measurements on deposited films, at their measured densities, this method's mean error, and its root-mean-square error in a change, were: Young's modulus 15% high and 31% (9 cases, and 4 with no value); index 31% high and 76% (10 cases, and 7 with no value); dielectric constant κ 4% low and 23% (13 cases, and 1 with no value). Over amorphous materials of all sorts, they were 1% high and 2% for 50 bond lengths, and 1% high and 13% for 53 coordination numbers. The index did no better than predicting no change. No formation energy or thermal conductivity was compared.", "properties": {"Young's modulus": {"bar": "missed, with an error in a change of 31%, against a bar of 22% and 143% for predicting no change", "least_change_taken_as_resolved": "37%"}, "dielectric constant κ": {"bar": "missed, with an error in a change of 23%, against a bar of 15% and 40% for predicting no change", "least_change_taken_as_resolved": "27%"}, "mean bond length": {"bar": "missed, with an error in a change of 2.7% among films, against a bar of 2% and 22% for predicting no change", "least_change_taken_as_resolved": "4%"}, "mean coordination number": {"bar": "missed, with an error in a change of 13% (15% among films), against a bar of 10% and 69% for predicting no change", "least_change_taken_as_resolved": "17%"}}, "failed": {"refractive index": "an error in a change of 76%, against a bar of 3.5% and 18% for predicting no change"}}, "atoms_in_the_cell": {"N": 46, "Si": 54}, "density_g_per_cm3": 2.385, "youngs_modulus_gpa": 148.798, "mean_coordination": 3.5, "mean_bond_length_angstrom": 1.894, "formation_energy_ev_per_atom": -0.674, "pressure_gpa": -4.789, "static_dielectric_constant": 8.999, "refractive_index": 2.724, "bulk_modulus_gpa": 84.023, "shear_modulus_gpa": 61.75, "electronic_dielectric_constant": 5.522, "hse06_gap_between_levels_at_gamma_ev": 1.161, "failures": [], "structure_from_the_learned_potential": {"cubic_cell_side_angstrom": 11.459, "positions_angstrom": {"N": [[2.337, 10.781, 6.21], [11.166, 4.314, 2.916], [6.799, 11.246, 8.129], [6.515, 11.188, 11.394], [7.075, 2.546, 0.258], [4.011, 11.095, 8.564], [9.711, 5.301, 9.755], [4.499, 1.443, 6.601], [9.609, 2.105, 7.319], [8.725, 3.958, 5.289], [8.635, 9.656, 1.002], [8.822, 7.068, 0.358], [9.635, 8.059, 7.878], [9.828, 10.932, 3.184], [0.423, 6.317, 7.427], [8.754, 1.059, 5.057], [11.449, 8.712, 5.545], [9.707, 1.347, 0.941], [0.454, 9.741, 7.923], [0.341, 1.532, 2.944], [8.734, 5.776, 3.077], [10.016, 8.136, 2.826], [7.868, 9.956, 5.255], [8.647, 0.611, 9.777], [1.793, 9.704, 10.497], [2.262, 1.83, 4.958], [4.464, 11.321, 4.388], [1.392, 4.572, 5.324], [5.028, 1.279, 1.874], [10.121, 6.587, 5.278], [9.451, 10.754, 7.37], [4.241, 3.933, 5.151], [6.338, 2.15, 4.492], [11.313, 10.482, 1.245], [9.259, 4.22, 0.841], [2.186, 3.974, 3.078], [4.685, 1.721, 10.438], [7.109, 11.328, 2.9], [8.599, 2.925, 2.862], [1.021, 6.841, 3.586], [7.579, 3.396, 8.859], [9.912, 2.664, 9.994], [7.782, 9.165, 9.797], [0.081, 0.456, 10.399], [10.379, 9.402, 10.234], [11.376, 0.266, 5.665]], "Si": [[8.682, 5.69, 4.806], [10.937, 4.034, 9.982], [5.754, 1.309, 0.389], [5.27, 0.055, 7.426], [1.267, 3.436, 8.523], [4.939, 5.436, 4.52], [1.195, 6.586, 8.989], [1.702, 8.997, 8.982], [10.683, 0.48, 2.065], [0.686, 10.195, 6.253], [6.795, 6.169, 7.941], [8.791, 2.083, 8.847], [7.352, 10.921, 9.831], [6.703, 6.526, 5.641], [8.53, 2.627, 1.171], [6.042, 3.845, 7.907], [6.876, 3.904, 10.636], [8.682, 4.918, 8.403], [4.704, 3.45, 9.841], [8.049, 2.544, 4.436], [9.512, 4.383, 2.519], [9.753, 3.751, 6.697], [6.362, 8.204, 2.489], [5.381, 2.739, 5.822], [8.377, 11.146, 4.075], [3.321, 9.88, 7.412], [2.633, 3.533, 4.68], [2.658, 4.758, 9.921], [7.819, 10.201, 6.999], [10.293, 9.594, 8.456], [5.641, 0.812, 3.336], [9.803, 0.682, 6.379], [1.341, 1.596, 10.038], [8.937, 8.721, 11.031], [6.646, 8.74, 4.76], [4.415, 6.672, 2.715], [10.014, 9.658, 2.067], [0.761, 1.188, 4.533], [0.988, 5.129, 3.728], [11.016, 7.668, 4.177], [0.457, 4.663, 6.748], [3.475, 0.638, 9.814], [8.581, 7.25, 2.158], [10.738, 7.458, 6.678], [10.006, 1.137, 10.725], [2.443, 7.872, 3.312], [7.868, 8.276, 8.235], [3.364, 0.601, 5.506], [4.949, 10.016, 5.574], [8.74, 5.43, 11.195], [0.293, 10.279, 11.004], [1.233, 3.518, 11.409], [0.891, 3.165, 2.254], [7.035, 10.318, 1.412]]}}, "structure_relaxed_by_dft": {"cubic_cell_side_angstrom": 11.459, "positions_angstrom": {"N": [[2.336, 10.78, 6.16], [11.161, 4.338, 2.865], [6.799, 11.252, 8.168], [6.554, 11.116, 11.416], [7.011, 2.455, 0.273], [3.983, 10.936, 8.487], [9.558, 5.314, 9.756], [4.506, 1.427, 6.624], [9.599, 2.127, 7.325], [8.778, 3.961, 5.279], [8.705, 9.66, 0.989], [8.821, 7.069, 0.362], [9.646, 8.097, 7.874], [9.877, 10.947, 3.165], [0.438, 6.39, 7.448], [8.763, 1.054, 5.065], [11.454, 8.748, 5.531], [9.706, 1.383, 0.95], [0.465, 9.789, 7.907], [0.353, 1.583, 2.945], [8.74, 5.794, 3.082], [10.06, 8.154, 2.798], [7.92, 9.933, 5.249], [8.649, 0.641, 9.795], [2.0, 10.132, 10.293], [2.288, 1.846, 4.952], [4.498, 11.304, 4.42], [1.383, 4.598, 5.333], [5.015, 1.166, 1.896], [10.131, 6.619, 5.275], [9.444, 10.773, 7.381], [4.253, 3.942, 5.136], [6.346, 2.129, 4.51], [11.379, 10.54, 1.214], [9.144, 4.221, 0.847], [2.176, 4.001, 3.084], [4.543, 1.412, 10.468], [7.154, 11.307, 2.909], [8.578, 2.926, 2.874], [1.035, 6.856, 3.594], [7.5, 3.355, 8.877], [9.885, 2.733, 9.989], [7.897, 9.188, 9.776], [0.049, 0.544, 10.361], [10.509, 9.408, 10.241], [11.381, 0.303, 5.677]], "Si": [[8.707, 5.691, 4.81], [10.911, 4.137, 9.995], [5.685, 1.181, 0.381], [5.26, 0.038, 7.467], [1.279, 3.54, 8.578], [4.998, 5.399, 4.44], [0.99, 6.6, 9.183], [1.748, 9.004, 8.91], [10.71, 0.528, 2.059], [0.687, 10.228, 6.239], [6.731, 6.17, 7.909], [8.779, 2.108, 8.859], [7.389, 10.927, 9.854], [6.718, 6.517, 5.609], [8.466, 2.61, 1.186], [5.924, 3.745, 8.002], [6.732, 3.799, 10.658], [8.587, 4.869, 8.4], [4.528, 3.155, 9.89], [8.063, 2.544, 4.453], [9.491, 4.385, 2.51], [9.78, 3.779, 6.723], [6.398, 8.21, 2.511], [5.384, 2.734, 5.835], [8.424, 11.137, 4.075], [3.326, 9.766, 7.292], [2.629, 3.557, 4.686], [2.723, 4.755, 10.009], [7.813, 10.217, 7.0], [10.321, 9.63, 8.456], [5.665, 0.766, 3.359], [9.809, 0.704, 6.396], [1.34, 1.657, 9.961], [9.028, 8.715, 11.028], [6.669, 8.736, 4.773], [4.452, 6.637, 2.626], [10.085, 9.683, 2.043], [0.776, 1.213, 4.535], [0.966, 5.138, 3.737], [11.032, 7.693, 4.178], [0.505, 4.732, 6.803], [3.191, 0.208, 9.842], [8.61, 7.27, 2.157], [10.765, 7.481, 6.682], [9.993, 1.219, 10.732], [2.453, 7.854, 3.244], [7.902, 8.269, 8.247], [3.368, 0.602, 5.515], [4.985, 10.011, 5.604], [8.619, 5.423, 11.201], [0.363, 10.425, 10.961], [1.229, 3.527, 11.38], [0.899, 3.196, 2.217], [7.089, 10.286, 1.426]]}}, "run_times": ["melt and quenches on learned NEPs in LAMMPS, and an anneal on PET-MAD-S 1.6, 6 runs (100 atoms): 4,054 to 4,363 s each on 4 vCPUs (AMD EPYC).", "r²SCAN+rVV10 relaxation in VASP, 6 runs (100 atoms): 548 to 726 s each on 16 vCPUs (AMD EPYC).", "r²SCAN response to a field in VASP, 4 runs (100 atoms): 944 to 2,014 s each on 16 vCPUs (AMD EPYC, Intel Xeon).", "r²SCAN response to a field in VASP (again, by damped steps, as the Born charges had missed their sum rule), 4 runs (100 atoms): 3,948 to 5,540 s each on 16 vCPUs (AMD EPYC).", "r²SCAN+rVV10 force constants in VASP, 4 runs (100 atoms): 795 to 1,900 s each on 16 vCPUs (AMD EPYC).", "r²SCAN+rVV10 elastic constants in VASP, 6 runs (100 atoms): 796 to 1,390 s each on 16 vCPUs (AMD EPYC).", "HSE06 levels in VASP, 4 runs (100 atoms): 101 to 151 s each on 16 vCPUs (AMD EPYC).", "r²SCAN optical spectrum in VASP, 4 runs (100 atoms): 375 to 786 s each on 16 vCPUs (AMD EPYC)."]}